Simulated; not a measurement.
{"formula": "WO3", "space_group": "P2_1/c", "property": "point defect", "of": {"defect": "interstitial O"}, "method": {"name": "HSE06 supercell at one k-point, with the atoms relaxed from where r²SCAN left them after a search in PBEsol, and corrected for its size, with r²SCAN's changes of energy in a larger supercell of 128 atoms", "program": "VASP 6.6.1, with our DFT code for the band gap and the permittivities, and pydefect 0.10.1 for the correction", "known_error": "This sort of defect wasn't checked systematically, but donors' levels deeper than 0.1 eV were 0.3 eV from measured ones on average, and anion vacancies' 0.5 eV; those tests had no larger supercell and no relaxation in the hybrid."}, "notes": ["Charges from +2 to −2 were calculated, in a supercell of 64 atoms whose images lie 10.5 Å apart. There, at one mean-value k-point, away from Γ, VASP relaxed 42 defect structures with PBEsol, and then, with r²SCAN, the best at each charge that the defect held. A relaxation stops, often at its first step in the second functional, once it is predicted to gain under 4 meV more in the first or 8 meV in the second, and that gain is counted. One that runs out of steps may have up to 50 meV left. The size correction (after Kumagai and Oba) uses a static permittivity of 11 to over 200 by axis.", "VASP then relaxed the perfect cell and five of the defect's structures in HSE06, on the same lattice. The perfect cell's atoms moved by up to 0.07 Å, which gained 0.17 eV, and the defect's structures were given the same moves beforehand. The valence-band top is the perfect cell's highest level, moved by r²SCAN's step from its k-point to the true top, and the gap of 2.9 eV is HSE06's by our DFT code. These values leave out spin–orbit coupling, which narrows the ground state's gap by 0.08 eV.", "Each charge's spin was chosen in PBEsol, at a k-point that splits degenerate levels, so a higher one may be the true one. Only its likeliest places were calculated, so a lower one may have been missed. Only the nearest neighbours are listed, so longer bonds may be left out.", "In such a compound of W, HSE06's gap may be too wide as well as too narrow, and the levels' depths err with it.", "The remaining notes are on the crystal's structure and ground state.", "The gap in r²SCAN is typically 20 to 30% too narrow, by our tests."], "caution": "Some of these results are doubtful; see the notes after them.", "structure": {"cell": {"a": 7.341, "b": 7.554, "c": 10.603, "beta": 133.12}, "sites": [["W", "4e", 0.0331, 0.0301, 0.2807], ["W", "4e", 0.4688, 0.5255, 0.7168], ["O", "4e", 0.0229, 0.2406, 0.7353], ["O", "4e", 0.2134, 0.0106, 0.9951], ["O", "4e", 0.2238, 0.0355, 0.5055], ["O", "4e", 0.2787, 0.5339, 0.2787], ["O", "4e", 0.2801, 0.5336, 0.7807], ["O", "4e", 0.5026, 0.7405, 0.2206]], "relaxed_in": "r²SCAN", "starting_structure": "a measured one from the Crystallography Open Database"}, "values": {"host_band_gap_eV": 2.9, "stable_charges": [2, 0, -2], "further_charges_may_be_stable": true, "transition_levels": [{"charges": "+2/0", "above_valence_band_eV": 1.69, "below_conduction_band_eV": 1.22}, {"charges": "0/-2", "above_valence_band_eV": 2.67, "below_conduction_band_eV": 0.23}]}, "ground_state": {"method": "r²SCAN", "program": "our DFT code", "energy_above_hull_meV_per_atom": 0, "magnetic_order": "none"}, "notes_on_the_results": {"notes": ["With r²SCAN, VASP also relaxed the states that are stable or nearly so in a larger supercell, of 128 atoms whose images lie 13.0 Å apart, and corrected them likewise. That changed their energies by +0.07 eV at +2, +0.08 eV at +1, +0.04 eV at 0, +0.05 eV at −1 and 0.00 eV at −2. HSE06 wasn't run in that cell, and its energies at those charges are given the same changes.", "As the Fermi level rises through the gap, the defect's charge goes from +2 to 0, then −2. (+2/0) lies 1.69 eV above the valence-band top and 1.22 eV below the conduction-band bottom. It takes more than one electron at once, but there the charge +1 lies 0.04 eV higher, so near that a negative U isn't shown. (0/−2) lies 2.67 eV above the valence-band top and 0.23 eV below the conduction-band bottom. It takes more than one electron at once (negative U), and there the charge −1 lies 0.56 eV higher.", "Counting from the valence-band top, the study from r²SCAN's energies, in the same gap, has (+2/0) at 1.63 eV; (0/−2) at 2.58 eV.", "At a charge of −2, it has 2 W at 1.91 to 1.98 Å and 2 O at 2.21 to 2.32 Å, and one O atom has moved 0.8 Å away from it. At a charge of 0, it has 1 O at 1.43 Å. At a charge of +2, it has 2 O at 1.43 Å.", "The defect's own relaxation in HSE06 gained 0.13 eV at +2, 0.05 eV at +1, 0.03 eV at 0, 0.05 eV at −1 and 0.10 eV at −2.", "The following capture's numbers are only for information, and aren't settled, since one of its two states isn't counted as stable. At a charge of 0 the defect can capture a hole from the valence-band top, which frees 1.65 eV. The atoms then move, by 4.6 amu^½ Å in mass-weighted distance, and give 1.62 eV to phonons, so the emission peaks at 0.03 eV. Of that relaxation, 0.40 eV is the correction for the cell's size, mostly for the ions' polarisation beyond it. The motion and its forces are only those within the cell. By the forces that set off that motion, the phonons' mean energy is 67 meV, and so the Huang–Rhys factor is 24. That makes the band 0.78 eV wide at half its height in the cold, and 0.84 eV at 300 K. The two states' parabolas cross 0.00 eV up, which is the classical barrier to capture without light. Any error in HSE06's gap passes into these energies. This capture is at the level (+1/0), 1.65 eV above the valence-band top and 1.25 eV below the conduction-band bottom. That isn't among the levels above, since the state at a charge of +1 misses being stable by 0.04 eV where it comes nearest. In that state, with one unpaired electron and 91% of the atoms' spin on two O, it has 1 O at 1.30 Å.", "That near the conduction-band bottom, and at so high a charge, (0/−2) may not lie in the gap at all, given the error of the correction for the cell's size."]}, "run_times": {"this_property": ["Our DFT code, HSE06 single point with band energies (32 atoms, 3×3×3 k-mesh, bands at 6 k-points): 4.5 min on 16 vCPUs (AMD EPYC).", "Our DFT code, r²SCAN single point with band energies (32 atoms, 54 k-points, bands at 4 k-points): 7 s on 16 vCPUs (AMD EPYC).", "Our DFT code, r²SCAN DFPT Γ-point phonons, permittivity and Born charges with their ground state (32 atoms, 36 k-points, 36-point k-mesh for the density and further k-points of its own for the field's response): 10 s on one H100 GPU.", "Our DFT code, r²SCAN DFPT Γ-point phonons with their ground state (32 atoms, 128 k-points): 2.9 min on 16 vCPUs (AMD EPYC).", "pydefect, finite-size charge corrections, 43 runs: 2 to 4 s each on 4 vCPUs (AMD EPYC), summing to 1.9 min.", "Its runs, timed or not, include those on the perfect crystal, and the semilocal search for the defect's structures."]}}